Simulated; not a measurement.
{"formula": "Sc5In", "space_group": "Cmmm", "property": "magnetic ground state among collinear orders", "method": {"name": "r²SCAN", "program": "dft", "known_error": "On metals with no moment on V to Ni or in an f shell in our tests, it told rightly whether a magnet has a net moment or is an antiferromagnet in 4 of 7, gave moments to 7 of 18 that have no magnetic order, and made weak magnets' moments several times too large. Its competing phases and elements may have used any of our builds. Put on one zero, their energies agreed within 0.13 meV per atom in nine of ten, but about one magnetic run in fifty ended in another state."}, "notes": ["The moments are spins alone, and a site's is that within a sphere whose radius is about 0.4 of its atom's shortest bond.", "A label such as Sc1 counts that element's sites, in the structure's order."], "caution": "Some of these results are doubtful; see the notes after them.", "structure": {"cell": {"a": 4.555, "b": 14.014, "c": 4.485}, "sites": [["Sc", "2a", 0, 0, 0], ["Sc", "4i", 0, 0.3324, 0], ["Sc", "4j", 0, 0.161, 0.5], ["In", "2c", 0.5, 0, 0.5]], "relaxed_in": "r²SCAN", "starting_structure": "a calculated one from the Alexandria database"}, "values": {"magnetic_order": "antiferromagnetic", "kind_of_order_is_decided_in_this_method": true, "net_moment_μB_per_formula_unit": 0.0, "site_moments_μB": {"Sc1": [0.24, -0.24], "Sc2": [0.24, -0.24], "Sc3": [0.45, -0.45]}, "list_of_orders": [{"order": "the ground state's order (spins opposed in half of the Sc1–Sc3 pairs at 3.18 Å, half of the Sc2–Sc3 pairs at 3.21 Å, none of the Sc2–Sc2 pairs at 3.22 Å, none of the Sc3–Sc3 pairs at 3.38 Å and half of the Sc1–Sc1 pairs at 4.53 Å)", "energy_meV_per_magnetic_atom": -5.6}, {"order": "parallel spins", "energy_meV_per_magnetic_atom": 0}, {"order": "spins opposed in none of the Sc1–Sc3 pairs at 3.18 Å, none of the Sc2–Sc3 pairs at 3.21 Å, all of the Sc2–Sc2 pairs at 3.22 Å, all of the Sc3–Sc3 pairs at 3.38 Å and none of the Sc1–Sc1 pairs at 4.53 Å", "energy_meV_per_magnetic_atom": 2.3}]}, "ground_state": {"method": "r²SCAN", "program": "dft", "energy_above_hull_meV_per_atom": 43}, "notes_on_the_results": {"notes": ["By their coarse meshes of k-points, the list's energies can be several meV off.", "Spins are opposed in half of the Sc1–Sc3 pairs at 3.18 Å and in half of the Sc2–Sc3 pairs at 3.20 Å. The spins form (001) layers 2.2 Å apart, two up and two down. DFT often gives a metal weak moments that the real one lacks, so this one's may not be real.", "This is the lowest state found from 31 collinear starts. The list's distances and energies, per Sc, are from rougher runs with fewer k-points, on the structure relaxed from parallel spins. With the two compared states relaxed and with the full k-points, this state lies 8.6 meV per Sc below parallel spins. The list leaves out further states, from +4.9 up.", "In its magnetic order, a distortion shifts atoms by up to 0.03 Å, which is averaged out in the structure that is given."]}}